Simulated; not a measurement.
{"formula": "YFeCo", "space_group": "Imma", "property": "plasma frequency and Fermi velocity", "method": {"name": "r²SCAN", "program": "The DFT code and BoltzTraP2 26.3.1", "known_error": "In our tests on 28 metals, its plasma frequencies missed the measured ones by 13% in the median and were mostly too high, most of all in the magnets Fe and FeSn, at 1.7 and 2.6 times the measured."}, "notes": ["BoltzTraP2 interpolated the bands from 343 irreducible k-points. The sums over the Fermi surface are at 300 K, without spin–orbit coupling. The plasma frequency is Drude's, unscreened. All electrons are taken to have one mean free path λ, which isn't calculated. Correlations that make electrons heavier are left out.", "These are the figures of the magnetic order that is given, and can change much with that order.", "The remaining notes are on the crystal's structure and ground state.", "r²SCAN puts the magnetic metals Cr, Fe and Co too low in energy beside many of their compounds, so one that has been made can seem unstable, most of all where that element is among its competing phases.", "r²SCAN can give a metal moments that are too large, or that the real one lacks, and can choose the wrong order."], "values": {"plasma_frequency_eV": 3.44, "rms_fermi_velocity_1e5_m_per_s": 3.74, "resistivity_times_mean_free_path_1e-16_ohm_m2": 17.8, "lowest_plasma_frequency_eV": 3.17, "highest_plasma_frequency_eV": 3.76, "resistivity_times_mean_free_path_along_best_axis_1e-16_ohm_m2": 14.5, "resistivity_times_mean_free_path_along_worst_axis_1e-16_ohm_m2": 20.9, "spin_polarisation_of_current_percent": 19}, "structure": {"cell": {"a": 5.228, "b": 5.254, "c": 7.041}, "sites": [["Y", "4e", 0, 0.25, 0.6293], ["Fe", "4c", 0.25, 0.25, 0.25], ["Co", "4a", 0, 0, 0]], "relaxed_in": "r²SCAN", "starting_structure": "a calculated one from the Materials Project"}, "ground_state": {"method": "r²SCAN", "program": "dft", "energy_above_hull_meV_per_atom": 72, "magnetic_order": "ferromagnetic"}, "notes_on_the_results": {"notes": ["The plasma frequency is 3.76 eV along a, 3.36 along b and 3.17 along c, with a root mean square of 3.44.", "The resistivity times λ is 14.5 × 10⁻¹⁶ Ω m² along a, 19.2 along b and 20.9 along c, with a harmonic mean of 17.8.", "The mean plasma frequency is 2.65 eV for the majority spin and 2.19 eV for the minority spin, which add in squares. In these sums the two spins have 0.15 and 0.37 states per eV and atom, with root-mean-square velocities of 5.38 and 2.82 × 10⁵ m/s. With one relaxation time, the current's spin polarisation is 19%, in favour of the majority spin."]}, "run_times": {"this_property": ["r²SCAN single point with band energies, 3 runs (6 atoms, 10×10×10 k-mesh, spin-polarised): from 19 s (bands at 125 k-points) to 35 s (bands at 320 k-points) on 16 vCPUs (Intel Xeon), summing to 73 s.", "BoltzTraP2, band interpolation and Boltzmann transport, 2 runs (6 atoms, 12 bands): 7 s (125 irreducible k-points) and 8 s (343 irreducible k-points) on 4 vCPUs (AMD EPYC).", "Together these used 20 vCPU-minutes."]}}